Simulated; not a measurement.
{"formula": "MnFeAl2", "space_group": "P4/mmm", "property": "core-level binding energy in X-ray photoemission", "of": {"line": "Mn 2p3/2"}, "method": {"name": "HSE06 without the valence electrons' spin–orbit coupling, with a core electron lifted to the Fermi level on one atom in a supercell of 32 atoms, and the valence electrons relaxed (ΔSCF)", "program": "dft", "known_error": "In our tests without moments, this calculation in HSE06 put 15 measured lines of elements past Ti too low by 0.4 to 2.8 eV, so only differences between one element's crystals should be set against measurements."}, "notes": ["The spins were started in the crystal's antiferromagnetic order. The calculated moment on Mn, if it is real, would split the line into a multiplet. The hole's spin is lined up with it in the cheaper way, and only that one energy is given. Whether the hole leaves its atom in the same spin state isn't checked.", "The energies are the calculation's own, with no measured line to set their scale. In the supercell, the DFT code's search for a lower state of the electrons was off. Satellites, vibrations and surfaces are left out.", "The remaining notes are on the crystal's structure and ground state.", "r²SCAN can give a metal moments that are too large, or that the real one lacks, and can choose the wrong order."], "values": {"binding_energy_from_the_fermi_level_eV": 637.41, "counted_from": "the Fermi level"}, "structure": {"cell": {"a": 3.812, "c": 3.677}, "sites": [["Mn", "1a", 0, 0, 0], ["Fe", "1c", 0.5, 0.5, 0], ["Al", "2e", 0, 0.5, 0.5]], "relaxed_in": "r²SCAN", "starting_structure": "a calculated one from the Alexandria database"}, "ground_state": {"method": "r²SCAN", "program": "dft", "energy_above_hull_meV_per_atom": 0, "magnetic_order": "antiferromagnetic"}, "notes_on_the_results": {"notes": ["The same calculation in plain r²SCAN gives 641.19 eV. Part of that difference is the core's own, and alike in all of the element's crystals."]}, "run_times": {"this_property": ["HSE06 single point (8 atoms, 300 k-points, spin-polarised): 67 s on 16 vCPUs (Intel Xeon).", "HSE06 ΔSCF core-level binding energy from a ground state and a core-hole run (32 atoms, 75 k-points, spin-polarised): 69 min on 16 vCPUs (Intel Xeon).", "r²SCAN single point (8 atoms, 300 k-points, spin-polarised): 12 s on 4 vCPUs (Intel Xeon).", "r²SCAN ΔSCF core-level binding energy from a ground state and a core-hole run (32 atoms, 75 k-points, spin-polarised): 87 s on 16 vCPUs (Intel Xeon).", "Together these used 19 vCPU-hours."]}}